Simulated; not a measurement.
{"formula": "CsBrF4", "space_group": "C2/c", "property": "relaxed structure and formation energy", "method": {"name": "r²SCAN", "program": "dft", "known_error": "On oxides and halides in our tests, it missed measured formation enthalpies by 0.07 eV per atom and volumes by 1% on average. Its competing phases and elements may have used any of our builds. Put on one zero, their energies agreed within 0.13 meV per atom in nine of ten, but about one magnetic run in fifty ended in another state."}, "notes": ["The hull is built from a list of measured and predicted phases of these elements, in the same method. Most of those were relaxed by a learned potential and then loosely by DFT, which in a few left the potential's cell as it was.", "A label such as F1 counts that element's sites, in the structure's order.", "The formation energy is relative to bcc Cs, solid Br₂ and F₂ molecules.", "The gap of a halide in r²SCAN is typically 25 to 35% too narrow, by our tests."], "structure": {"cell": {"a": 11.12, "b": 5.178, "c": 9.104, "beta": 102.84}, "sites": [["Cs", "4e", 0, 0.2263, 0.25], ["Br", "4c", 0.25, 0.25, 0], ["F", "8f", 0.0739, 0.2728, 0.9357], ["F", "8f", 0.231, 0.0251, 0.6326]], "relaxed_in": "r²SCAN", "before_relaxation": {"source": "a calculated one from the Alexandria database", "space_group": "C2/c", "cell": {"a": 11.489, "b": 5.149, "c": 9.468, "beta": 101.3}, "sites": [["Cs", "4e", 0, 0.2363, 0.25], ["Br", "4c", 0.25, 0.25, 0], ["F", "8f", 0.0781, 0.2588, 0.9404], ["F", "8f", 0.2354, 0.017, 0.6384]]}}, "values": {"formation_energy_eV_per_atom": -1.745, "energy_above_hull_meV_per_atom": 7, "cohesive_energy_eV_per_atom": 2.67, "band_gap_eV": 4.05, "gap_is_direct": false, "least_direct_gap_eV": 4.08, "density_g_per_cm3": 3.75, "volume_Å3_per_atom": 21.29, "magnetic_order": "none", "dimensions_of_bonding": 3, "is_polar": false, "nearest_neighbours_Å": {"Br–F": 1.91, "Cs–F": 3.1}, "neighbours": {"Cs": "10 F at 3.10 to 3.26 Å", "Br": "4 F (2 at 1.91 and 2 at 1.92 Å) [BrF₄ square]", "F1": "1 Br at 1.92 Å and 3 Cs (1 at 3.10, 1 at 3.11 and 1 at 3.16 Å)", "F2": "1 Br at 1.91 Å and 2 Cs at 3.21 and 3.26 Å"}, "lowest_mixture_of_other_formulas": [{"formula": "CsBrF6", "space_group": "R-3", "share_of_atoms": 0.667, "formation_energy_eV_per_atom": -1.589, "structure_is_from": "the Materials Project"}, {"formula": "CsBrF2", "space_group": "R-3m", "share_of_atoms": 0.333, "formation_energy_eV_per_atom": -1.898, "structure_is_from": "our own calculations"}], "energy_above_that_mixture_meV_per_atom": -53}, "notes_on_the_results": {"notes": ["DFT reaches this structure both by itself and after a learned potential has taken the relaxation's first steps. No distortion of lower symmetry was looked for, except any that an order of spins or orbitals brings, so the crystal may be unstable against one.", "The crystal lies 7 meV per atom above another structure of this formula, one from the Materials Project in space group Immm. That structure has a formation energy of −1.752 eV per atom and 19.8 Å³ per atom, and is listed with 12 atoms in its primitive cell. On its own mesh of k-points, that structure's gap is 3.9 eV in r²SCAN. The Materials Project or the COD lists a sample in that space group.", "No moments survive from a start with parallel spins.", "The band gap is indirect, from a point near k = (0.91, 0.3, 0.01) to the zone-boundary point k = (1, 0, 0). The least direct gap lies at the zone-boundary point k = (1, 0, 0). Here k is in the reciprocal axes of the conventional cell."]}, "run_times": {"relaxation_and_ground_state": ["The learned potential PET-MAD, first guess at the structure, which DFT may not use (12 atoms): 15 s on 4 vCPUs (AMD EPYC).", "r²SCAN single point, 3 runs (12 atoms): from 15 s (36 k-points, spin-polarised) to 20 s (144 k-points) on 4 vCPUs (Intel Xeon), summing to 52 s.", "r²SCAN relaxation (12 atoms, 48 k-points, 8 steps): 15 s on 16 vCPUs (Intel Xeon).", "r²SCAN relaxation (12 atoms, 24 k-points, 5 steps): 16 s on 4 vCPUs (Intel Xeon).", "r²SCAN single point with band energies (12 atoms, 36 k-points, bands at 87 k-points): 7 s on 16 vCPUs (Intel Xeon).", "r²SCAN single point with band energies (12 atoms, 36 k-points, bands at 44 k-points): 18 s on 4 vCPUs (Intel Xeon).", "Together these used 13 vCPU-minutes."]}}